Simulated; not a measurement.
{"formula": "MnWO4", "space_group": "P2/c", "property": "a U for most anions' p and metals' d shells, and the gap", "method": {"name": "ACBN0, starting from the crystal as relaxed in r²SCAN+U (U = 1.7 eV on Mn and 3 eV on W)", "program": "Octopus 16.4; Quantum ESPRESSO 7.5", "run_in": "PBEsol+U by ACBN0", "as_run": ["Octopus calculated a U, less its J, for each shell below, from its own orbitals and occupations by ACBN0, self-consistently in PBEsol, starting from the ground state's magnetic order, without spin–orbit coupling and with no atom moved."], "by_quantity": ["band gap: PBEsol with ACBN0's U's"], "in_general": "ACBN0 gives most anions' p shells and most metals' filled or filling d shells a U, from their Hartree–Fock energy, self-consistently in PBEsol without spin–orbit coupling. Its orbitals aren't orthogonalised, which can change gaps by 1 eV. A magnet starts from its ground state's order, and its orbitals' states aren't searched. On 67 crystals, four magnetic, our tests missed measured gaps by 0.5 eV on average, and by up to 2.4. Octopus calculates the U's and the bands, and Quantum ESPRESSO checks the gap with the same U's. Our own scripts read the gaps from them."}, "notes": ["Octopus calculated a U, less its J, for each shell below, from its own orbitals and occupations by ACBN0, self-consistently in PBEsol, starting from the ground state's magnetic order, without spin–orbit coupling and with no atom moved.", "The band edges were sought on the k-mesh, and at the ground state's own edges and nearest valleys."], "values": {"band_gap_by_ACBN0_in_eV": 2.18, "mean_U_of_the_most_electronegative_anion's_p_shell_by_ACBN0_in_eV": 7.6}, "structure": {"cell": {"a": 4.824, "b": 5.771, "c": 5, "beta": 91.1}, "sites": [["Mn", "2e", 0, 0.1816, 0.25], ["W", "2f", 0.5, 0.6799, 0.25], ["O", "4g", 0.2483, 0.1263, 0.6048], ["O", "4g", 0.2898, 0.3969, 0.0578]], "relaxed_in": "r²SCAN+U (U = 1.7 eV on Mn and 3 eV on W)", "starting_structure": "a measured one from the Crystallography Open Database"}, "notes_on_the_results": {"notes": ["Hubbard U: Mn 3d 3.43, W 5d 0.69, O1 2p 7.54 and O2 2p 7.57 eV. No other shell gets one. A state counts towards a U by its share on that shell, so the U is smaller, often by half, where the shell's band mixes with another.", "Band gap: those U's give 2.18 eV (Quantum ESPRESSO, which checks it, gives 2.22 eV). In plain PBEsol, on the same structure, the gap is 1.60 eV.", "Moments in those shells, with the ground state's in atomic spheres after them: Mn 3d 4.53 (4.18) μB."]}, "run_times": {"this_calculation": ["Octopus, PBEsol ACBN0 self-consistent DFT+U ground state with a second run without U (24 atoms, 32 k-points, 30×34×58 real-space grid, spin-polarised): 2.4 h on 32 vCPUs (Intel Xeon)."]}}